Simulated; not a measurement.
{"formula": "Cu2MgSiTe4", "space_group": "I-42m", "property": "spin–orbit splittings at the band edges", "method": {"name": "r²SCAN with spin–orbit coupling", "program": "dft", "known_error": "In our tests on 11 semiconductors with no atom heavier than tellurium, r²SCAN's split-off energies were typically 5% under the measured ones (in Carrier and Wei, arXiv:cond-mat/0403409), while its gaps are usually too narrow, and its spin splittings have had only one test against measurement (Sakano et al., arXiv:1205.3005)."}, "notes": ["The bands, and so the gap, were made self-consistent with spin–orbit coupling, with no atom moved.", "Coordinates of k are in the reciprocal axes of the conventional cell.", "The remaining notes are on the crystal's structure and ground state.", "r²SCAN+rVV10 puts Cu's and Ag's filled d levels too high, so such a compound's gap is typically 0.6 to 1.1 eV too narrow, and can close.", "With spin–orbit coupling a gap in r²SCAN+rVV10 is usually too narrow, so it needn't be nearer the real one than the gap without."], "values": {"r²SCAN_gap_without_the_coupling_eV": 1.04, "r²SCAN_gap_with_the_coupling_eV": 0.88, "valence_top_at": "Γ", "conduction_bottom_at": "near k = (0.51, 0.49, 0)", "valence_split_off_energy_eV": 0.48, "valence_spin_splitting_meV": 0, "valence_spin_splitting_coefficient_α_eV_Å": "under 0.05", "conduction_spin_splitting_meV": 5, "conduction_spin_splitting_coefficient_α_eV_Å": 0.24}, "structure": {"cell": {"a": 6.111, "c": 11.739}, "sites": [["Cu", "4d", 0, 0.5, 0.25], ["Mg", "2a", 0, 0, 0], ["Si", "2b", 0, 0, 0.5], ["Te", "8i", 0.2321, 0.2321, 0.3667]], "relaxed_in": "r²SCAN+rVV10", "starting_structure": "a calculated one, made by putting other elements into a structure from the Materials Project or the Crystallography Open Database and relaxing it with the learned potential PET-OMat"}, "ground_state": {"method": "r²SCAN+rVV10", "program": "dft", "energy_above_hull_meV_per_atom": 23, "magnetic_order": "none"}, "notes_on_the_results": {"notes": ["Without the coupling, the valence edge at Γ has three levels within 16 meV. With it, the second pair of levels there lies 3.0 meV lower than the first, and the third 483 meV lower. That fits one threefold level which the crystal field has split, with a split-off energy of 481 meV, though the levels' orbitals weren't examined.", "Without the coupling, the conduction edge isn't a threefold level that lies clear of the other bands, so it gets no split-off energy.", "Spins at the valence edge: the band's two branches lie within 1 meV of each other. Near Γ they have no splitting that is linear in k, or one with a coefficient under 0.05 eV Å.", "Spins at the conduction edge: the band's two branches lie 5.3 meV apart. The edge lies 0.011 Å⁻¹ from the zone-boundary point k = (0.5, 0.5, 0), where time reversal makes them meet, and 1.2 meV lower than the band there. Near that point they part by 2αk, with a linear coefficient α of 0.24 eV Å across [0 0 1] and next to nothing along it. The spins circle round the point at right angles to k, in Rashba's pattern. Their component along any one axis makes up at most 53% of their squared length, with each direction of k weighted by its splitting squared."]}, "run_times": {"this_property": ["r²SCAN single point, 2 runs (8 atoms): 8 s (75 k-points) and 20 s (200 k-points) on 4 vCPUs.", "r²SCAN single point with band energies, 2 runs (8 atoms, 75 k-points): 12 s (bands at 14 k-points) and 20 s (bands at 49 k-points) on 4 vCPUs (Intel Xeon).", "r²SCAN+SOC single point with band energies (8 atoms, 75 k-points, with a search for the band edges): 56 s on 16 vCPUs (AMD EPYC).", "Together these used 19 vCPU-minutes."]}}